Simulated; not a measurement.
{"formula": "Mg7Rh2Sn2", "space_group": "Immm", "property": "relaxed structure and formation energy", "method": {"name": "r²SCAN", "program": "dft", "known_error": "On alloys and other crystals with few anions or none in our tests, it missed measured formation enthalpies by 0.05 eV per atom and volumes by 1.5% on average. Its competing phases and elements may have used any of our builds. Put on one zero, their energies agreed within 0.13 meV per atom in nine of ten, but about one magnetic run in fifty ended in another state."}, "notes": ["A learned potential took the relaxation's first steps, and DFT finished it. No distortion of lower symmetry was looked for, except any that an order of spins or orbitals brings, so the crystal may be unstable against one.", "The values with spin–orbit coupling rest on a further run, with no atom moved. All the others leave it out.", "The hull is built from a list of measured and predicted phases of these elements, in the same method. Most of those were relaxed by a learned potential and then loosely by DFT, which in a few left the potential's cell as it was.", "In our tests the cohesive energies of 22 transition metals missed by 0.4 eV per atom on average, and a compound carries its elements' errors in proportion.", "The states at the Fermi level are averaged over about 0.1 eV.", "A label such as Mg1 counts that element's sites, in the structure's order.", "The formation energy is relative to hcp Mg, fcc Rh and grey Sn.", "Our list of phases has no other structure of this formula, so none was compared.", "r²SCAN puts grey tin, the reference for Sn, about 0.1 eV per atom too far below white tin, the metal (against the real difference in Mehl et al., arXiv:2010.07168). So a metal's formation energy can be about 0.1 eV too high for each Sn atom, as our fit to measured intermetallics also finds, with a wide scatter. That changes its energy above the hull only where elemental Sn is a competing phase."], "structure": {"cell": {"a": 4.546, "b": 8.87, "c": 10.655}, "sites": [["Mg", "2a", 0, 0, 0], ["Mg", "4j", 0.5, 0, 0.1517], ["Mg", "8l", 0, 0.2732, 0.1423], ["Rh", "4h", 0, 0.2548, 0.5], ["Sn", "4i", 0, 0, 0.3486]], "relaxed_in": "r²SCAN", "before_relaxation": {"source": "a calculated one from the Alexandria database", "space_group": "Immm", "cell": {"a": 4.5, "b": 8.994, "c": 10.877}, "sites": [["Mg", "2a", 0, 0, 0], ["Mg", "4j", 0.5, 0, 0.1562], ["Mg", "8l", 0, 0.2708, 0.1416], ["Rh", "4h", 0, 0.2614, 0.5], ["Sn", "4i", 0, 0, 0.3546]]}}, "values": {"formation_energy_eV_per_atom": -0.303, "energy_above_hull_meV_per_atom": 68, "cohesive_energy_eV_per_atom": 2.97, "band_gap_eV": 0.0, "states_at_fermi_level_per_eV_per_atom": 0.32, "unenhanced_sommerfeld_coefficient_mJ_per_K2_per_mol_of_atoms": 0.75, "density_g_per_cm3": 4.74, "volume_Å3_per_atom": 19.53, "magnetic_order": "none", "formation_energy_with_spin_orbit_eV_per_atom": -0.302, "band_gap_with_spin_orbit_eV": 0.0, "states_at_fermi_level_with_spin_orbit_per_eV_per_atom": 0.32, "dimensions_of_bonding": 3, "is_polar": false, "nearest_neighbours_Å": {"Mg–Rh": 2.71, "Rh–Sn": 2.78, "Mg–Mg": 2.79}, "neighbours": {"Mg1": "8 Mg (4 at 2.79 and 4 at 2.86 Å) and 4 Rh at 3.15 Å [distorted cuboctahedron]", "Mg2": "2 Rh at 2.71 Å, 9 Mg at 2.79 to 3.32 Å and 2 Sn at 3.09 Å", "Mg3": "2 Rh at 2.74 Å, 7 Mg at 2.86 to 3.32 Å and 3 Sn (2 at 3.04 and 1 at 3.27 Å)", "Rh": "8 Mg (2 at 2.71, 4 at 2.74 and 2 at 3.15 Å) and 2 Sn at 2.78 Å", "Sn": "2 Rh at 2.78 Å, 8 Mg (4 at 3.04, 2 at 3.09 and 2 at 3.27 Å) and 1 Sn at 3.23 Å [1 more Mg at 3.71 Å]"}, "lowest_mixture_of_other_formulas": [{"formula": "Mg2RhSn", "space_group": "P6_3/mmc", "share_of_atoms": 0.554, "formation_energy_eV_per_atom": -0.479, "structure_is_from": "OQMD"}, {"formula": "Mg44Rh7", "space_group": "F-43m", "share_of_atoms": 0.316, "formation_energy_eV_per_atom": -0.228, "structure_is_from": "the Materials Project"}, {"formula": "Mg2Sn", "space_group": "Fm-3m", "share_of_atoms": 0.13, "formation_energy_eV_per_atom": -0.26, "structure_is_from": "the Materials Project"}], "energy_above_that_mixture_meV_per_atom": 68}, "notes_on_the_results": {"notes": ["No lower state came from starting with parallel or opposed spins."]}, "run_times": {"relaxation_and_ground_state": ["The learned potential PET-MAD, first guess at the structure, which DFT may not use (11 atoms): 14 s on 4 vCPUs (AMD EPYC).", "r²SCAN single point, 6 runs (11 atoms): from 10 s (45 k-points, spin-polarised) to 23 s (144 k-points, spin-polarised, light settings) on 4 vCPUs (AMD EPYC), summing to 96 s.", "r²SCAN single point, 4 runs (22 atoms, 72 k-points, spin-polarised, light settings): 10 to 13 s each on 16 vCPUs (AMD EPYC), summing to 45 s.", "r²SCAN relaxation, 2 runs (11 atoms): 12 s (192 k-points, 6 steps) and 18 s (432 k-points, 5 steps) on 16 vCPUs (AMD EPYC).", "r²SCAN single point with band energies (11 atoms, 288 k-points, bands at 192 k-points): 12 s on 16 vCPUs (AMD EPYC).", "r²SCAN single point with density of states (11 atoms, 128 k-points, 1,024-point k-mesh for the density of states): 9 s on 16 vCPUs (AMD EPYC).", "r²SCAN+SOC single point with density of states (11 atoms, 128 k-points, 1,024-point k-mesh for the density of states): 27 s on 16 vCPUs (AMD EPYC).", "Together these used 40 vCPU-minutes."]}}